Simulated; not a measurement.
{"formula": "K2Ca(CO3)2", "space_group": "R-3m", "property": "the volume at which its energy is least, and the bulk modulus", "method": {"name": "AFQMC on the volume, starting from the crystal as relaxed in r²SCAN", "program": "Our DFT code; VASP 6.6.1", "by_quantity": ["bulk modulus: AFQMC, under hydrostatic pressure; in a supercell of 11 atoms, carried to the infinite crystal by the RPA", "volume: AFQMC; in a supercell of 11 atoms, carried to the infinite crystal by the RPA"], "in_general": "Auxiliary-field quantum Monte Carlo (AFQMC), without a constraint, in a supercell of up to 168 electrons, carried to the infinite crystal by Hartree–Fock and the random-phase approximation (RPA). It takes three volumes, without vibrations. For twelve simple crystals its volumes lay 0.9% above the measurements in Goldzak et al. (2022) on average, and r²SCAN's 1.2%. Its bulk moduli missed by 2% (at most 8%), and r²SCAN's by 3%. Our DFT code does the random walk, with harder atomic datasets than a ground state's, at their own cutoff. VASP gives Hartree–Fock and the RPA. Our own scripts choose the supercells, extrapolate in the basis and the k-mesh, and add the parts.", "caveats": ["Our DFT code calculated the energy by auxiliary-field quantum Monte Carlo (AFQMC) at 12.37, 13.67 and 15.11 Å³ per atom, in a supercell of 11 atoms at one k-point, with a basis made from PBEsol's orbitals. VASP carried it to the infinite crystal by the random-phase approximation (RPA) on Hartree–Fock orbitals. The cell's shape changes as it does under a slight pressure in r²SCAN. At each volume, r²SCAN relaxed the atoms.", "The errors are judged from the walk's noise, and from our tests on other crystals against measurements and in larger supercells."]}, "notes": ["Our DFT code calculated the energy by auxiliary-field quantum Monte Carlo (AFQMC) at 12.37, 13.67 and 15.11 Å³ per atom, in a supercell of 11 atoms at one k-point, with a basis made from PBEsol's orbitals. VASP carried it to the infinite crystal by the random-phase approximation (RPA) on Hartree–Fock orbitals. The cell's shape changes as it does under a slight pressure in r²SCAN. At each volume, r²SCAN relaxed the atoms.", "The errors are judged from the walk's noise, and from our tests on other crystals against measurements and in larger supercells. The curve's shape is r²SCAN's: the volume takes only its slope from AFQMC, and the bulk modulus its curvature too."], "structure": {"cell": {"a": 5.381, "c": 17.994}, "sites": [["K", "6c", 0, 0, 0.2088], ["Ca", "3a", 0, 0, 0], ["C", "6c", 0, 0, 0.4125], ["O", "18h", 0.1382, 0.8618, 0.5871]], "relaxed_in": "r²SCAN", "starting_structure": "a measured one from the Crystallography Open Database"}, "values": {"volume_by_AFQMC_in_Å³_per_atom": 13.56, "correction_by_AFQMC_to_the_volume_in_%": -0.8, "bulk_modulus_by_AFQMC_in_GPa": 54}, "notes_on_the_results": {"notes": ["Volume by AFQMC: 13.56 ± 0.18 Å³ per atom, with the atoms at rest, which is 0.8% smaller than r²SCAN's 13.67. The difference is no more than the error, so it doesn't settle which volume is the larger.", "Bulk modulus by AFQMC: 54 ± 6 GPa, at that volume. On the same path r²SCAN gives 44 GPa, at its own volume.", "From the smallest volume to the largest, AFQMC's energy changes by 0 meV per atom, and r²SCAN's by −6. Of AFQMC's, Hartree–Fock gives −57, the RPA's correlation 52 and the walk 6.", "Found in the same way, and set against r²SCAN's, the volume with Hartree–Fock alone is over 5% larger, and with the RPA on Hartree–Fock orbitals it is about the same."], "on_the_method": {"uncertainty_of_the_calculation": {"bulk modulus": "6.0 GPa", "volume": "0.18 Å³ per atom"}}}, "run_times": {"this_calculation": ["Our DFT code, PBEsol ground state (11 atoms, 3×3×3 k-mesh): 2 s on 4 vCPUs (AMD EPYC).", "Our DFT code, r²SCAN relaxation in a fixed cell, 5 runs (11 atoms, 245 k-points): from 5 s (4 steps) to 8 s (5 steps) on 16 vCPUs (AMD EPYC), summing to 33 s.", "Our DFT code, free-projection AFQMC energy with its PBEsol orbitals, 3 runs (11 atoms, 1 k-point, 66 correlated electrons, 215 orbitals): from 5.8 min to 14 min (both of those: statistical error of 0.7 meV per atom) on 32 vCPUs, summing to 28 min."]}}